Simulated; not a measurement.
{"formula": "NaBH4", "space_group": "P4_2/nmc", "property": "formation and cohesive energy", "units": {"formation energy": "eV per atom", "cohesive energy": "eV per atom"}, "notes": ["These energies are for 0 K, without zero-point motion, and without spin–orbit coupling unless their method names it.", "The starting structure is a calculated one from the Materials Project, with 12 atoms in the primitive cell.", "At room temperature it is cubic, with its BH₄ ions oriented at random. This is the ordered tetragonal form that it takes when cold.", "A method without structure_from relaxed the crystal itself. Its time sums all of its runs on this crystal, with any search of magnetic orders. A method with structure_from starts from that ground state, whose runs its time leaves out, and so does one with relaxed_again_from, which then relaxes the crystal by its own method. Runs on elements and free atoms, which many crystals share, are mostly left out too. Machines differ, so like runs' times can differ severalfold. K-points are counted before symmetry."], "calculated": {"the local density approximation": [{"method": "LDA", "program": "our DFT code", "notes": ["Its PAW files were made for PBE, and in tests two programs' LDA formation energies typically differed by 0.01 eV per atom, and by 0.02 in oxides."], "values": {"formation energy": -0.403}, "vCPU_hours": 0.023, "longest_run": "Our DFT code, LDA relaxation (12 atoms, 96 k-points, 8 steps): 5 s on 4 vCPUs (AMD EPYC)"}], "GGAs": [{"method": "AM05", "program": "VASP 6.6.1", "notes": ["H₂ and N₂ may have been run in smaller boxes in this functional, which moves their energies by about 4 and 3 meV per atom."], "values": {"formation energy": -0.282}}, {"method": "BLYP", "program": "our DFT code", "values": {"formation energy": -0.382}, "vCPU_hours": 0.027, "longest_run": "Our DFT code, BLYP relaxation (12 atoms, 96 k-points, 8 steps): 6 s on 4 vCPUs (AMD EPYC)"}, {"method": "PBE", "program": "our DFT code", "values": {"formation energy": -0.328}, "vCPU_hours": 0.024, "longest_run": "Our DFT code, PBE relaxation (12 atoms, 96 k-points, 8 steps): 5 s on 4 vCPUs (AMD EPYC)"}, {"method": "PBEsol", "program": "our DFT code", "values": {"formation energy": -0.334}, "vCPU_hours": 0.023, "longest_run": "Our DFT code, PBEsol relaxation (12 atoms, 96 k-points, 7 steps): 5 s on 4 vCPUs (AMD EPYC)"}, {"method": "revPBE", "program": "our DFT code", "values": {"formation energy": -0.29}, "vCPU_hours": 0.027, "longest_run": "Our DFT code, revPBE relaxation (12 atoms, 96 k-points, 10 steps): 6 s on 4 vCPUs (AMD EPYC)"}, {"method": "RPBE", "program": "our DFT code", "values": {"formation energy": -0.295}, "vCPU_hours": 0.026, "longest_run": "Our DFT code, RPBE relaxation (12 atoms, 96 k-points, 10 steps): 6 s on 4 vCPUs (AMD EPYC)"}], "GGAs with dispersion forces": [{"method": "BEEF-vdW", "program": "VASP 6.6.1", "values": {"formation energy": -0.322}}, {"method": "optB86b-vdW", "program": "VASP 6.6.1", "values": {"formation energy": -0.352}}, {"method": "optB88-vdW", "program": "VASP 6.6.1", "values": {"formation energy": -0.387}}, {"method": "PBE+D3", "program": "our DFT code", "values": {"formation energy": -0.358}, "vCPU_hours": 0.026, "longest_run": "Our DFT code, PBE+D3 relaxation (12 atoms, 96 k-points, 7 steps): 5 s on 4 vCPUs (AMD EPYC)"}, {"method": "rev-vdW-DF2", "program": "VASP 6.6.1", "values": {"formation energy": -0.34}}, {"method": "revPBE+D3", "program": "our DFT code", "values": {"formation energy": -0.345}, "vCPU_hours": 0.029, "longest_run": "Our DFT code, revPBE+D3 relaxation (12 atoms, 96 k-points, 7 steps): 6 s on 4 vCPUs (AMD EPYC)"}, {"method": "rVV10", "program": "VASP 6.6.1", "values": {"formation energy": -0.379}}, {"method": "vdW-DF-cx", "program": "VASP 6.6.1", "values": {"formation energy": -0.328}}, {"method": "vdW-DF2", "program": "VASP 6.6.1", "values": {"formation energy": -0.428}}, {"method": "vdW-DF3-opt2", "program": "VASP 6.6.1", "values": {"formation energy": -0.349}}], "meta-GGAs": [{"method": "LAK", "program": "VASP 6.6.1", "values": {"formation energy": -0.424}}, {"method": "MS2", "program": "VASP 6.6.1", "values": {"formation energy": -0.409}}, {"method": "revTPSS", "program": "VASP 6.6.1", "notes": ["In our tests this functional took one or more elements, which it isn't run on, to energies that seem too low by over 0.1 eV per atom. A compound could do the same."], "values": {"formation energy": -0.345}}, {"method": "r²SCAN", "program": "our DFT code", "values": {"formation energy": -0.383, "cohesive energy": 3.15}, "vCPU_hours": 0.036, "longest_run": "Our DFT code, r²SCAN relaxation (12 atoms, 96 k-points, 8 steps): 6 s on 4 vCPUs (Intel Xeon)"}, {"method": "r²SCAN", "program": "VASP 6.6.1", "values": {"formation energy": -0.387, "cohesive energy": 3.15}}, {"method": "r²SCAN+D3", "program": "our DFT code", "values": {"formation energy": -0.399}, "vCPU_hours": 0.037, "longest_run": "Our DFT code, r²SCAN+D3 relaxation (12 atoms, 96 k-points, 8 steps): 6 s on 4 vCPUs (AMD EPYC)"}, {"method": "r²SCAN+D4", "program": "our DFT code", "values": {"formation energy": -0.391}, "vCPU_hours": 0.043, "longest_run": "Our DFT code, r²SCAN+D4 relaxation (12 atoms, 96 k-points, 7 steps): 6 s on 4 vCPUs (AMD EPYC)"}, {"method": "r²SCAN+rVV10", "program": "our DFT code", "values": {"formation energy": -0.389, "cohesive energy": 3.19}, "vCPU_hours": 0.044, "longest_run": "Our DFT code, r²SCAN+rVV10 relaxation (12 atoms, 96 k-points, 7 steps): 6 s on 4 vCPUs (AMD EPYC)"}, {"method": "SCAN", "program": "VASP 6.6.1", "values": {"formation energy": -0.398}}], "hybrid functionals": [{"method": "B3LYP", "program": "our DFT code", "values": {"formation energy": -0.411}, "vCPU_hours": 0.13, "longest_run": "Our DFT code, B3LYP relaxation (12 atoms, 32 k-points, 6 steps): 14 s on 16 vCPUs (AMD EPYC)"}, {"method": "HSE06", "program": "our DFT code", "values": {"formation energy": -0.351}, "vCPU_hours": 0.13, "longest_run": "Our DFT code, HSE06 relaxation (12 atoms, 32 k-points, 11 steps): 12 s on 16 vCPUs (AMD EPYC)"}, {"method": "HSE06+D3", "program": "our DFT code", "values": {"formation energy": -0.377}, "vCPU_hours": 0.17, "longest_run": "Our DFT code, HSE06 single point with band energies (12 atoms, 64 k-points, bands at 3 k-points): 13 s on 16 vCPUs (Intel Xeon)"}, {"method": "HSEsol", "program": "our DFT code", "values": {"formation energy": -0.362}, "vCPU_hours": 0.16, "longest_run": "Our DFT code, HSEsol single point with band energies (12 atoms, 54 k-points, bands at 4 k-points): 15 s on 16 vCPUs (AMD EPYC)"}, {"method": "PBE0", "program": "our DFT code", "values": {"formation energy": -0.353}, "vCPU_hours": 0.12, "longest_run": "Our DFT code, PBE0 relaxation (12 atoms, 32 k-points, 9 steps): 10 s on 16 vCPUs (AMD EPYC)"}, {"method": "r²SCAN0", "program": "our DFT code", "values": {"formation energy": -0.394}, "vCPU_hours": 0.11, "longest_run": "Our DFT code, r²SCAN0 relaxation (12 atoms, 32 k-points, 6 steps): 10 s on 16 vCPUs (AMD EPYC)"}, {"method": "r²SCANh", "program": "our DFT code", "values": {"formation energy": -0.387}, "vCPU_hours": 0.11, "longest_run": "Our DFT code, r²SCANh relaxation (12 atoms, 32 k-points, 4 steps): 8 s on 16 vCPUs (AMD EPYC)"}]}, "without_a_value": [{"methods": ["OFR2 in VASP"], "why": "Our set-up doesn't run it."}]}